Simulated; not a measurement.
{"formula": "CaTa4N6", "space_group": "Cmcm", "property": "band gap", "method": {"name": "HSE06, without phonons or spin–orbit coupling, but for the values that name the coupling", "program": "dft", "known_error": "In our tests HSE06 closed several narrow gaps, of up to 0.3 eV, and an optical one of 0.75 eV. A zero can also be false where the real crystal has a lower symmetry."}, "notes": ["The calculation keeps the crystal's symmetry, so it could miss a gap that needs orbitals or charges to order, or atoms to pair."], "values": {"band_gap_eV": 0.0, "band_gap_with_spin_orbit_eV": 0.0}, "structure": {"cell": {"a": 3.066, "b": 10.255, "c": 15.952}, "sites": [["Ca", "4c", 0, 0.153, 0.25], ["Ta", "8f", 0, 0.1029, 0.635], ["Ta", "8f", 0, 0.3566, 0.5427], ["N", "4a", 0, 0, 0], ["N", "4c", 0, 0.8358, 0.25], ["N", "8f", 0, 0.2695, 0.0914], ["N", "8f", 0, 0.4649, 0.6528]], "relaxed_in": "r²SCAN", "starting_structure": "a calculated one from the Alexandria database"}, "ground_state": {"method": "r²SCAN", "program": "dft", "energy_above_hull_meV_per_atom": 59, "band_gap_eV": 0.0, "band_gap_with_spin_orbit_eV": 0.0, "magnetic_order": "none"}, "notes_on_the_results": {"notes": ["When HSE06 is made self-consistent with spin–orbit coupling, there is still no gap."]}, "run_times": {"this_property": ["HSE06 single point with band energies (22 atoms, 54 k-points, bands at 4 k-points): 34 s on 16 vCPUs (AMD EPYC).", "HSE06 single point (22 atoms, 54 k-points): 30 s on 16 vCPUs (AMD EPYC).", "r²SCAN+SOC single point with band energies (22 atoms, 225 k-points, with a search for the band edges over many further k-points): 49 s on 16 vCPUs (AMD EPYC).", "HSE06+SOC single point with band energies (22 atoms, 54 k-points, bands at 4 k-points): 4.3 min on 16 vCPUs (AMD EPYC).", "Together these used 99 vCPU-minutes."]}}